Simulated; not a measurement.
{"formula": "BaYbZn2Sn2", "space_group": "P-3m1", "property": "optical response and colour of a metal", "method": {"name": "r²SCAN", "program": "dft", "known_error": "In our tests on 21 metals, its reflectance near 633 nm missed the measured one by 4 percentage points in the median, but by 19 to 28 in copper, TiN and AuAl₂, and in an earlier test by 38 in VN."}, "notes": ["The spectrum is that of independent particles, without local fields or spin–orbit coupling. The free electrons' damping isn't calculated, but taken as 0.1 eV. The transitions between bands are smeared by 0.1 eV, and their lifetimes, which would smooth peaks and dips, are left out.", "A reflectance is a flat surface's at normal incidence, and the colour is that of its mirror reflection in daylight. They and ε are means over polarisations. The film is free-standing and has that mean ε, and the sunlight is AM1.5G. The sphere is far smaller than the wavelength, and a value for a range is a mean over photon energy.", "Correlation, which makes the electrons of a narrow f band heavier, is left out, so the real plasma energies are probably lower. r²SCAN misplaces the f levels of Yb, so the transitions from or to them are unreliable.", "The lowest plasmon is taken as the first energy at which ε₁ rises through zero with an ε₂ under 2, or under 5 if that zero is sharp. The strongest peak of energy loss can lie far higher. Over 8 eV ε₁ often grazes zero, so the plasmon can be many eV wide, and another zero could have counted. Its energy hasn't been tested against measurement.", "The remaining notes are on the crystal's structure and ground state.", "r²SCAN binds trivalent Yb too weakly, by about 0.6 eV for each Yb atom beyond its usual error, and divalent YbCl₂ by 0.4, in our tests against measurement. It also puts Yb's filled 4f levels too high, which narrows the gap of a compound of divalent Yb or closes it."], "caution": "The crystal's structure or ground state is in some doubt; see the notes after the results.", "structure": {"cell": {"a": 4.662, "c": 8.603}, "sites": [["Ba", "1a", 0, 0, 0], ["Yb", "1b", 0, 0, 0.5], ["Zn", "2d", "1/3", "2/3", 0.3296], ["Sn", "2d", "1/3", "2/3", 0.7203]], "relaxed_in": "r²SCAN", "starting_structure": "a calculated one from the Open Quantum Materials Database"}, "values": {"unscreened_plasma_energy_of_free_electrons_eV": 2.88, "least_unscreened_plasma_energy_over_polarisations_eV": 1.8, "polarisation_of_plasmon_and_onset": "across c", "lowest_plasmon_eV": 11.32, "interband_onset_eV": null, "reflectance_percent": {"450 nm": 50, "550 nm": 53, "633 nm": 50, "650 nm": 49}, "permittivity_at_633_nm": {"ε1": 10, "ε2": 22}, "interband_ε2": {"0.5 eV": 19, "0.75 eV": 18, "1 eV": 17, "1.25 eV": 17, "1.5 eV": 18, "2 eV": 23, "3 eV": 12, "5 eV": 6.2}, "colour_CIELAB": {"L*": 78, "a*": -5, "b*": 4, "C*": 6}, "sunlight_absorbed_by_an_opaque_piece_percent": 51, "daylight_through_a_10_nm_film_percent": 21, "width_of_hyperbolic_range_eV": 0.0, "absorption_of_a_small_sphere_in_water_um2_per_um3": {"400 to 700 nm": 15, "700 to 1350 nm": 5.2}, "mean_interband_ε2_from_800_to_2500_nm": 17}, "ground_state": {"method": "r²SCAN", "program": "dft", "energy_above_hull_meV_per_atom": 2, "magnetic_order": "none"}, "notes_on_the_results": {"notes": ["The free electrons' plasma energy is 2.88 eV (3.3 across c and 1.8 along c). The plasmon is given for light polarised across c, where the crystal conducts best. That polarisation's ε₁ first rises through zero at 0.82 eV, but with an ε₂ of 20 that is too damped to count as a plasmon. The lowest zero that is sharp, or has little loss, is the plasmon at 11.32 eV.", "Up to 8 eV, the mean ε₂ of the transitions between bands has a local peak of 23 at 2.1 eV. For light polarised across c, the ε₂ of the transitions between bands is already over 1 at 0.3 eV, the lowest energy that is looked at, so no onset is given. A clear window, in which it stays under 1 just above the plasmon, is looked for only where the plasmon lies under 5 eV.", "At 633 nm, depending on the polarisation, it reflects 53% across c and 45% along c, a contrast of 8 points.", "The absorption of a small sphere of it in water has no strong, clear peak between 0.5 and 5 eV, but rises to 80 μm² per μm³ by 5 eV. The sphere's plasmon needs ε₁ near −3.5 and a small ε₂.", "From 3.10 eV to 3.64 eV, ε₁ is negative for one polarisation and positive for another, and that is the widest of several such stretches. But to count as hyperbolic it has to be larger in size than ε₂ in both, and no such range is 0.05 eV wide. Within that stretch it comes nearest at 3.32 eV, where ε is 2.5 + 12i across c and −3.7 + 13i along c.", "The remaining notes are on the crystal's structure and ground state.", "Spin–orbit coupling takes the ground state's density of states at the Fermi level from 0.32 to 0.99 per eV per atom. So large a change may come from a sharp peak, and is then unreliable."]}, "run_times": {"this_property": ["r²SCAN single point with independent-particle optics (6 atoms, 450 k-points, 99 bands, k·p interpolation between the k-points): 47 s on 4 vCPUs (AMD EPYC)."]}}